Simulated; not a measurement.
{"formula": "La6Ge2Si", "space_group": "Immm", "property": "relaxed structure and formation energy", "method": {"name": "r²SCAN", "program": "dft", "known_error": "On alloys and other crystals with few anions or none in our tests, it missed measured formation enthalpies by 0.05 eV per atom and volumes by 1.5% on average. Its competing phases and elements may have used any of our builds. Put on one zero, their energies agreed within 0.13 meV per atom in nine of ten, but about one magnetic run in fifty ended in another state."}, "notes": ["A learned potential took the relaxation's first steps, and DFT finished it. No distortion of lower symmetry was looked for, except any that an order of spins or orbitals brings, so the crystal may be unstable against one.", "The hull is built from a list of measured and predicted phases of these elements, in the same method. Most of those were relaxed by a learned potential and then loosely by DFT, which in a few left the potential's cell as it was.", "The states at the Fermi level are averaged over about 0.1 eV.", "A label such as La1 counts that element's sites, in the structure's order.", "The formation energy is relative to double hcp La, diamond Ge and diamond Si.", "Our list of phases has no other structure of this formula, so none was compared."], "structure": {"cell": {"a": 9.859, "b": 10.417, "c": 10.519}, "sites": [["La", "8l", 0, 0.3057, 0.2539], ["La", "8m", 0.2184, 0, 0.1724], ["La", "8n", 0.2602, 0.3246, 0], ["Ge", "4g", 0, 0.1294, 0], ["Ge", "4i", 0, 0, 0.382], ["Si", "2b", 0, 0.5, 0.5], ["Si", "2d", 0.5, 0, 0.5]], "relaxed_in": "r²SCAN", "before_relaxation": {"source": "a calculated one from the Alexandria database", "space_group": "Immm", "cell": {"a": 9.903, "b": 10.351, "c": 10.491}, "sites": [["La", "8l", 0, 0.305, 0.2549], ["La", "8m", 0.2173, 0, 0.1719], ["La", "8n", 0.2615, 0.3242, 0], ["Ge", "4g", 0, 0.132, 0], ["Ge", "4i", 0, 0, 0.3802], ["Si", "2b", 0, 0.5, 0.5], ["Si", "2d", 0.5, 0, 0.5]]}}, "values": {"formation_energy_eV_per_atom": -0.619, "energy_above_hull_meV_per_atom": 96, "cohesive_energy_eV_per_atom": 4.62, "band_gap_eV": 0.0, "states_at_fermi_level_per_eV_per_atom": 0.74, "unenhanced_sommerfeld_coefficient_mJ_per_K2_per_mol_of_atoms": 1.73, "density_g_per_cm3": 6.19, "volume_Å3_per_atom": 30.01, "magnetic_order": "none", "dimensions_of_bonding": 3, "is_polar": false, "nearest_neighbours_Å": {"Ge–Ge": 2.48, "La–Ge": 3.08, "La–Si": 3.15}, "neighbours": {"La1": "2 Ge at 3.24 and 3.46 Å, 2 Si at 3.29 and 3.35 Å and 9 La at 3.52 to 4.05 Å", "La2": "3 Ge (1 at 3.08 and 2 at 3.12 Å), 1 Si at 3.32 Å and 9 La at 3.52 to 3.94 Å", "La3": "1 Si at 3.15 Å, 3 Ge (2 at 3.24 and 1 at 3.27 Å) and 9 La at 3.65 to 3.91 Å", "Ge1 and Ge2": "1 Ge at 2.48 to 2.70 Å and 8 La at 3.08 to 3.46 Å", "Si1": "8 La (4 at 3.29 and 4 at 3.32 Å)", "Si2": "8 La (4 at 3.15 and 4 at 3.35 Å) [cube]"}, "shortest_distances_of_other_pairs_Å": {"Ge–Si": 3.86}, "lowest_mixture_of_other_formulas": [{"formula": "La7Ge3", "space_group": "P6_3mc", "share_of_atoms": 0.617, "formation_energy_eV_per_atom": -0.696, "structure_is_from": "Alexandria"}, {"formula": "La5Si3", "space_group": "I4/mcm", "share_of_atoms": 0.296, "formation_energy_eV_per_atom": -0.676, "structure_is_from": "the Materials Project"}, {"formula": "La4Ge3", "space_group": "I-43d", "share_of_atoms": 0.086, "formation_energy_eV_per_atom": -0.974, "structure_is_by_analogy": true}], "energy_above_that_mixture_meV_per_atom": 96}, "notes_on_the_results": {"notes": ["No lower state came from starting with parallel or opposed spins."]}, "run_times": {"relaxation_and_ground_state": ["The learned potential PET-MAD, first guess at the structure, which DFT may not use (18 atoms): 10 s on 4 vCPUs (Intel Xeon).", "r²SCAN single point, 2 runs (18 atoms): 53 s (72 k-points, light settings) and 2.1 min (3×3×3 k-mesh, spin-polarised) on 4 vCPUs (Intel Xeon).", "r²SCAN single point, 10 runs: from 11 s to 43 s (both of those: 18 atoms, 72 k-points, spin-polarised, light settings) on 16 vCPUs, summing to 4.4 min.", "r²SCAN relaxation (18 atoms, 72 k-points, 7 steps): 18 s on 16 vCPUs (AMD EPYC).", "r²SCAN single point with band energies (18 atoms, 96 k-points, bands at 107 k-points): 36 s on 16 vCPUs (AMD EPYC).", "Together these used 98 vCPU-minutes."]}}